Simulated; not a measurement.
{"formula": "Li5CuTe3", "space_group": "C2/c", "property": "orbital make-up of the electronic states", "method": {"name": "r²SCAN, with Löwdin's projections of the states", "program": "our DFT code", "known_error": "In our tests on 61 crystals, our DFT code and VASP agreed within 0.05 eV on a centre and 1 point on a share nine times in ten, but another choice of orbitals often changes a share by 10 to 60% of itself, and typically moves a centre by 0.1 eV, or by 0.3 for an early metal's d and 0.7 for a metal's p."}, "notes": ["Our DFT code projects the states on free atoms' orbitals, made orthogonal by Löwdin's method, and our own script averages over energy, so counts and shares are approximate.", "A shell's centre is the mean energy of the middle 80% of its filled states, over all its element's atoms, and its marks are the means around their 10% and 90% points. Its count includes its share of the bonds, so a formally empty shell has one too.", "Energies are from the valence-band top, and states are counted down to −12 eV, or −17 for Te 5s and Te 5p. A shell may have gaps between its marks, so its centre is a mean and needn't be a level. Weight in a distant band can pull a mark far out, and the centre too.", "The shares of the highest filled and the lowest empty state are means over any states that are degenerate with them. Those within 0.3 eV can differ, since a flatter band nearby can outweigh that state.", "These states are calculated without spin–orbit coupling, which would split Te 5p.", "The remaining notes are on the crystal's structure and ground state.", "r²SCAN puts Cu's and Ag's filled d levels too high, so such a compound's gap is typically 0.6 to 1.1 eV too narrow, and can close.", "With spin–orbit coupling a gap in r²SCAN is usually too narrow, so it needn't be nearer the real one than the gap without."], "caution": "Some of these results are doubtful; see the notes after them.", "values": {"filled_shells": {"Cu 3d": {"electrons_per_atom": 9.9, "centre_eV": -1.41, "lower_mark_eV": -2.6, "upper_mark_eV": -0.6}, "Te 5s": {"electrons_per_atom": 1.7, "centre_eV": -10.77, "lower_mark_eV": -11.1, "upper_mark_eV": -9.9}, "Te 5p": {"electrons_per_atom": 5.3, "centre_eV": -2.35, "lower_mark_eV": -3.6, "upper_mark_eV": -0.7}}, "shares_within_0.3_eV_of_the_valence_band_top_percent": {"Te 5p": 58, "Cu 3d": 39, "the rest": 3}, "shares_within_0.3_eV_of_the_conduction_band_bottom_percent": {"Te 5p": 11, "Te 5s": 8, "the rest": 81}, "shares_of_the_highest_filled_state_percent": {"Te 5p": 64, "Cu 3d": 35, "the rest": 2}, "shares_of_the_lowest_empty_state_percent": {"Te 5s": 17, "Te 5p": 8, "the rest": 75}}, "structure": {"cell": {"a": 14.324, "b": 6.413, "c": 9.062, "beta": 108.41}, "sites": [["Li", "4e", 0, 0.2489, 0.25], ["Li", "8f", 0.1643, 0.2494, 0.5835], ["Li", "8f", 0.1646, 0.2503, 0.081], ["Cu", "4e", 0, 0.7438, 0.25], ["Te", "4a", 0, 0, 0], ["Te", "8f", 0.1631, 0.4932, 0.8314]], "relaxed_in": "r²SCAN", "starting_structure": "a calculated one from the Alexandria database"}, "ground_state": {"method": "r²SCAN", "program": "our DFT code", "energy_above_hull_meV_per_atom": 40, "magnetic_order": "none"}, "notes_on_the_results": {"notes": ["The rest of the states lies in shells that aren't named, such as most elements' outer s, or in no orbital, as between the atoms. At the conduction-band bottom it is so large that the named shells are a poor description. Most metals' empty p shells aren't projected on, so their neighbours' counts and shares take in part of that weight."]}, "run_times": {"this_property": ["Our DFT code, r²SCAN single point with density of states (18 atoms, 75 k-points, 700-point k-mesh for the density of states): 69 s on 16 vCPUs (Intel Xeon)."]}}